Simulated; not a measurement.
{"formula": "Rb2SiBrCl5", "space_group": "I4mm", "property": "Bader charges", "method": {"name": "r²SCAN+rVV10, with Bader's analysis of the density", "program": "our DFT code", "known_error": "In our tests on over 100 crystals, our DFT code's and VASP's mean charges of an element differed by 0.01 e in the median, and by about 0.3 e at most, in perchlorates, where our DFT code's match a calculation with all the electrons."}, "notes": ["A Bader charge is not an oxidation state: in a salt it's usually smaller, and in an alloy it also counts how the atoms share the space.", "Our own script averages the atoms' charges, and gives any maximum of the density on a bond between two like atoms of a non-metal or metalloid to those atoms.", "The remaining notes are on the crystal's structure and ground state.", "The gap of a halide in r²SCAN+rVV10 is typically 25 to 35% too narrow, by our tests."], "values": {"mean_charges_e": {"Rb": 0.87, "Si": 2.79, "Br": -0.68, "Cl": -0.77}, "mean_basin_volumes_Å3": {"Rb": 26.3, "Si": 4.7, "Br": 33.4, "Cl": 29.5}}, "structure": {"cell": {"a": 6.971, "c": 9.826}, "sites": [["Rb", "4b", 0, 0.5, 0], ["Si", "2a", 0, 0, 0.2477], ["Br", "2a", 0, 0, 0.4947], ["Cl", "2a", 0, 0, 0.0217], ["Cl", "8c", 0.2256, 0.2256, 0.2497]], "relaxed_in": "r²SCAN+rVV10", "starting_structure": "a calculated one from the Alexandria database"}, "ground_state": {"method": "r²SCAN+rVV10", "program": "our DFT code", "energy_above_hull_meV_per_atom": 18, "magnetic_order": "none"}, "run_times": {"this_property": ["Our DFT code, r²SCAN+rVV10 single point with Bader charges (9 atoms, 192 k-points): 19 s on 4 vCPUs (Intel Xeon)."]}}